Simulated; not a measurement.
{"formula": "SrTe", "space_group": "Fm-3m", "property": "infrared spectrum", "method": {"name": "r²SCAN+rVV10, from the harmonic vibrations at Γ and the Born charges, with the response to a field in r²SCAN", "program": "dft", "known_error": "In our tests of r²SCAN on 200 measured infrared and Raman lines of 41 crystals, half of the frequencies were within 1.6% and nine in ten within 7%, soft ones worst, but no intensity was compared with a measurement."}, "notes": ["By symmetry, the optical modes are T1u, seen in infrared spectra alone.", "The lines are at their harmonic, transverse frequencies. Stability away from Γ wasn't calculated. Intensities are areas, averaged over directions and for a mole of the formula as it's written. A relative one has the largest as 100. Only the main shares of the kinetic energy are given.", "The values leave out spin–orbit coupling.", "The remaining notes are on the crystal's structure and ground state.", "The gap in r²SCAN+rVV10 is typically 20 to 30% too narrow, by our tests.", "With spin–orbit coupling a gap in r²SCAN+rVV10 is usually too narrow, so it needn't be nearer the real one than the gap without."], "structure": {"cell": {"a": 6.666}, "sites": [["Sr", "4a", 0, 0, 0], ["Te", "4b", 0.5, 0.5, 0.5]], "relaxed_in": "r²SCAN+rVV10", "starting_structure": "a calculated one from the Materials Project"}, "values": {"infrared_active_lines": 1, "strongest_line_cm-1": 122, "its_intensity_km_per_mol": 313, "total_intensity_km_per_mol": 313, "highest_polar_longitudinal_frequency_cm-1": 167, "lines": [{"frequency_cm-1": 122, "symmetry": "T1u", "relative_intensity": 100, "raman_active": false, "kinetic_energy": "Sr 59%, Te 41%"}]}, "ground_state": {"method": "r²SCAN+rVV10", "program": "dft", "energy_above_hull_meV_per_atom": 0, "magnetic_order": "none"}, "notes_on_the_results": {"notes": ["The Born charges, as means over directions and each element's atoms, are 2.36 for Sr and −2.36 for Te. A flat surface's strongest phonon polariton, at which the permittivity is −1, lies at 161 cm⁻¹."]}, "run_times": {"this_property": ["r²SCAN+rVV10 finite-difference Γ-point phonons with their ground state (2 atoms, 6×6×6 k-mesh): 22 s on 4 vCPUs (Intel Xeon 6975P-C).", "r²SCAN DFPT permittivity and Born charges with their ground state (2 atoms, 6×6×6 k-mesh, 6×6×6 k-mesh for the field's response in a reduced basis): 12 s on 4 vCPUs (AMD EPYC 9R45).", "Together these used 2.3 vCPU-minutes."]}}